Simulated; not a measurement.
{"formula": "SrCuO2", "space_group": "Cmcm", "property": "barrier to an ion's migration", "of": {"ion": "Sr", "charge": 2, "mechanism": "vacancy", "path": "the easiest"}, "method": {"name": "r²SCAN in a supercell, on paths from nudged elastic bands in the learned potential PET-OMat", "program": "The DFT code, with UPET 0.3.1 and ASE 3.30 for the paths", "known_error": "For doubly charged ions in magnets we have compared only two barriers with measurements, and r²SCAN+U was within the measured range for Co in CoO, and 0.4 eV above it for Ni in NiO, where half of that came from a saddle that ended in a higher electronic state."}, "notes": ["The barrier is the least energy, above the lowest form of one isolated vacancy, at which the hops that were found join into an endless path. The energy to make the vacancy, its binding to other defects, and zero-point motion are left out.", "The supercell has 64 atoms and repeats every 9.7 Å, with the crystal's lattice held. The vacancy is made by removing Sr²⁺, against a uniform background charge, so no polaron goes with it.", "The potential's own values and the size corrections come from structures that the learned potential PET-OMat relaxed and DFT didn't. The potential was trained on PBE, and has no notion of charge.", "Each energy has its own size correction, for the strain between the defect and its periodic copies, which the potential finds in a cell of 320 atoms. By a sum over point charges, the charge's interaction with its copies makes the barrier too high by about 0.7 eV divided by the static permittivity, which wasn't calculated.", "The search follows a limited number of forms and hops, and can miss a lower path.", "Fixed settings of the search for hops, unless a run says otherwise: BFGS relaxes the defect's forms to 0.015 eV/Å or for 150 steps, whichever comes first. A band starts with 5 to 9 images between its ends, and has springs of 1 eV/Å² and the improved tangent. FIRE moves it to 0.3 eV/Å or for 25 steps, and then, with its top image climbing and looser limits for the others, to 0.04 eV/Å or for 80 steps. A band that passes a resting place is split there. A top image that hasn't settled is then moved on its own, by BFGS. A hop is given up if its ends relax to other places, if over 0.12 eV/Å is left on its top image, or if an atom jumps over 2.2 Å between images. In a larger cell BFGS relaxes each form and saddle to 0.01 eV/Å or for 110 steps, with a saddle kept from moving along its band. Any band still running 120 minutes into the search is stopped, and so is any relaxation at 180 minutes.", "Fixed settings of DFT's correction of a hop: it takes up to 10 quasi-Newton steps, which start from the potential's force constants and move no atom over 0.2 Å. They end once the next is predicted to change the energy by under 0.02 eV, or 0.06 after the last that is allowed, and that change is added. A saddle whose first forces reach 0.15 eV/Å (rms) is also tested by a step off it, if any step is left.", "The remaining notes are on the crystal's structure and ground state.", "r²SCAN can choose the wrong magnetic order, or give one to a crystal that really has none."], "caution": "Some of these results are doubtful; see the notes after them.", "structure": {"cell": {"a": 3.591, "b": 16.225, "c": 3.913}, "sites": [["Sr", "4c", 0, 0.168, 0.25], ["Cu", "4c", 0, 0.4385, 0.25], ["O", "4c", 0, 0.3211, 0.25], ["O", "4c", 0, 0.5554, 0.25]], "relaxed_in": "r²SCAN", "starting_structure": "a calculated one from the Materials Project"}, "values": {"barrier_eV": 1.43, "path_crosses_the_crystal": "along a", "hops_calculated_in_DFT": [{"between": "two Sr sites", "length_Å": 3.59, "direction": "along a", "saddle_above_the_lowest_form_eV": 1.43}], "neighbours_of_the_moving_ion": {"at_the_limiting_saddle": "5 O at 2.31 to 2.59 Å and 2 Cu at 2.98 Å", "nearest_other_atom_there": "Sr at 3.10 Å", "nearest_O_there_had_they_not_moved": "1.98 to 2.70 Å", "nearest_O_when_it_is_on_its_lattice_site": "7 at 2.48 to 2.66 Å"}, "size_correction_in_the_barrier_eV": -0.06, "by_the_learned_potential_alone": {"barrier_eV": 1.47, "energies_along_the_limiting_hop_without_size_correction_eV": [0.01, 0.33, 0.95, 1.38, 1.53, 1.4, 1.0, 0.33, 0.01], "limiting_hop_bows_by_Å": 0.5}}, "ground_state": {"method": "r²SCAN", "program": "dft", "energy_above_hull_meV_per_atom": 0, "magnetic_order": "antiferromagnetic"}, "notes_on_the_results": {"notes": ["The supercell's net moment is 0.0 μB with the vacancy at rest, and 0.0 at the saddle. Each was started from one pattern of spins, and other states of the spins or orbitals, which weren't searched, could shift the barrier.", "On the potential's vacancy and saddle, r²SCAN found forces of 0.25 eV/Å (rms). Relaxing them in r²SCAN moved atoms by up to 0.04 Å. That took 1 step for the vacancy and 1 step for the saddle.", "By the potential alone, on structures that it relaxed and with its size corrections, joining hops into one network in the ac plane takes 0.46 eV more than its own easiest path.", "Joining hops into one network in all three directions takes 3.47 eV, by a calculation that rests partly on structures which only the potential relaxed. The search tries no hop longer than 6.3 Å, and the 3.47 eV hop is nearly that long, so it may have missed a lower path.", "To the potential this lattice is squeezed, with a mean pressure of 3.3 GPa, which can shift its own values. PET-OMat takes no spins as input, and learned mostly from parallel ones.", "In the supercell the potential has 1.53 eV for the saddle that limits its own easiest path, and on the same structures, with no atom moved, a second potential, MACE-MPA-0, has 1.50 eV.", "The remaining notes are on the crystal's structure and ground state.", "Without a U, the gap in r²SCAN of a compound with moments on an open d shell can be several times too narrow."]}, "run_times": {"this_property": ["The learned potential PET-OMat, relaxations and nudged elastic bands for a vacancy's hops (63 atoms, at least 5 paths, minima and saddles relaxed again with 319 atoms): 7.0 min on 16 vCPUs (Intel Xeon).", "The learned potential PET-OMat, finite-difference Hessian to precondition DFT's steps, 2 runs (63 atoms): 45 to 47 s each on 4 vCPUs (AMD EPYC).", "r²SCAN single point, 5 runs (63 atoms, 1 k-point, spin-polarised, charged cell): 75 to 88 s each on 4 vCPUs (Intel Xeon), summing to 6.8 min.", "Together these used 2.4 vCPU-hours."]}}